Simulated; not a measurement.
{"formula": "Lu(SeO3)F", "space_group": "P2_1/c", "property": "Bader charges", "method": {"name": "r²SCAN, with Bader's analysis of the density", "program": "our DFT code", "known_error": "In our tests on over 100 crystals, our DFT code's and VASP's mean charges of an element differed by 0.01 e in the median, and by about 0.3 e at most, in perchlorates, where our DFT code's match a calculation with all the electrons."}, "notes": ["Sites are numbered by element in the order of the structure's list, and are given only where an element's atoms differ by 0.05 e or more.", "A Bader charge is not an oxidation state: in a salt it's usually smaller, and in an alloy it also counts how the atoms share the space.", "Our own script averages the atoms' charges, and gives any maximum of the density on a bond between two like atoms of a non-metal or metalloid to those atoms.", "The remaining notes are on the crystal's structure and ground state.", "The gap in r²SCAN is typically 20 to 30% too narrow, by our tests."], "values": {"mean_charges_e": {"Lu": 2.32, "Se": 2.12, "O": -1.21, "F": -0.8}, "charges_of_unlike_sites_e": {"O1": -1.24, "O2": -1.22, "O3": -1.18}, "mean_basin_volumes_Å3": {"Lu": 11.5, "Se": 13.3, "O": 13.5, "F": 12.3}}, "structure": {"cell": {"a": 6.493, "b": 6.845, "c": 7.071, "beta": 98.32}, "sites": [["Lu", "4e", 0.137, 0.1407, 0.3255], ["Se", "4e", 0.3538, 0.6195, 0.2897], ["O", "4e", 0.1746, 0.0302, 0.6476], ["O", "4e", 0.1773, 0.6923, 0.7788], ["O", "4e", 0.4813, 0.1853, 0.3619], ["F", "4e", 0.1625, 0.119, 0.0259]], "relaxed_in": "r²SCAN", "starting_structure": "a calculated one from the Materials Project"}, "ground_state": {"method": "r²SCAN", "program": "our DFT code", "energy_above_hull_meV_per_atom": 6, "magnetic_order": "none"}, "run_times": {"this_property": ["Our DFT code, r²SCAN single point with Bader charges (24 atoms, 126 k-points): 19 s on 16 vCPUs (AMD EPYC)."]}}